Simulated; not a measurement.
{"formula": "Bi2InS4F", "space_group": "C2/m", "property": "band gap under pressure", "method": {"name": "r²SCAN, from cells of slightly less and more volume with the shape and atoms relaxed, at 0 K", "program": "dft", "known_error": "In our tests of r²SCAN on nine mostly stiff crystals without moments, the gap's dE/d ln V was on average 1.0 eV from the measured one and its dE/dP 7 meV per GPa, though a soft crystal's error per GPa can be many times that."}, "notes": ["The slopes leave out spin–orbit coupling, which can change them.", "The remaining notes are on the crystal's structure and ground state.", "Without spin–orbit coupling, the gap in r²SCAN of a compound of Pb, Bi or Po can be far wider than the real one, as it is in PbTe and Bi₂Te₃.", "With spin–orbit coupling a gap in r²SCAN is usually too narrow, so it needn't be nearer the real one than the gap without."], "caution": "Some of these results are doubtful; see the notes after them.", "structure": {"cell": {"a": 12.732, "b": 3.824, "c": 9.488, "beta": 125.86}, "sites": [["Bi", "4i", 0.1731, 0, 0.7301], ["In", "2a", 0, 0, 0], ["S", "4i", 0.2016, 0, 0.3123], ["S", "4i", 0.3849, 0, 0.0607], ["F", "2d", 0, 0.5, 0.5]], "relaxed_in": "r²SCAN", "starting_structure": "a calculated one from the Open Quantum Materials Database"}, "values": {"gap_slope_with_pressure_meV_per_GPa": null, "gap_slope_with_log_volume_eV": 3.38, "least_direct_gap_slope_with_log_volume_eV": 5.31, "hydrostatic_bulk_modulus_GPa": null}, "ground_state": {"method": "r²SCAN", "program": "dft", "energy_above_hull_meV_per_atom": 65, "band_gap_eV": 2.01, "band_gap_with_spin_orbit_eV": 1.75, "magnetic_order": "none"}, "notes_on_the_results": {"notes": ["With 2% less and more volume (steps of 0.02 in ln V), and the shape and atoms relaxed, the pressure changes by +0.59 and −0.59 GPa, which is a bulk modulus of 29.4 GPa. Each 1% of volume changes a by 0.60%, b by 0.00% and c by 0.90%, and the angles too. Since layers, chains and molecules are too easily squeezed without dispersion forces, that modulus can't be trusted, and nor can a slope per GPa, so neither counts as a result.", "The r²SCAN gap changes by −67 meV when squeezed and by +68 meV when stretched, so dE/d ln V is 3.38 eV and dE/dP is −114.8 meV per GPa.", "The least direct gap changes by −109 meV when squeezed and by +104 meV when stretched, so its dE/d ln V is 5.31 eV and its dE/dP is −180.5 meV per GPa.", "In this method a strain lowers the structure's energy, so it is mechanically unstable, and these results are for it with its symmetry kept.", "The remaining notes are on the crystal's structure and ground state.", "The crystal's relaxation moved far from the starting structure."]}, "run_times": {"this_property": ["r²SCAN relaxation in a fixed cell, 9 runs (8 atoms, 200 k-points): from 8 s (1 step) to 20 s (6 steps) on 16 vCPUs (Intel Xeon), summing to 2.2 min.", "r²SCAN single point with band energies, 3 runs (8 atoms): from 15 s (60 k-points, bands at 62 k-points) to 20 s (48 k-points, bands at 63 k-points) on 4 vCPUs (Intel Xeon), summing to 50 s.", "Together these used 38 vCPU-minutes."]}}